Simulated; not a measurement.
{"formula": "Ga2Te2S", "space_group": "Imm2", "property": "Bader charges", "method": {"name": "r²SCAN+rVV10, with Bader's analysis of the density", "program": "our DFT code", "known_error": "In our tests on over 100 crystals, our DFT code's and VASP's mean charges of an element differed by 0.01 e in the median, and by about 0.3 e at most, in perchlorates, where our DFT code's match a calculation with all the electrons."}, "notes": ["A Bader charge is not an oxidation state: in a salt it's usually smaller, and in an alloy it also counts how the atoms share the space.", "Our own script averages the atoms' charges, and gives any maximum of the density on a bond between two like atoms of a non-metal or metalloid to those atoms.", "The values leave out spin–orbit coupling.", "The remaining notes are on the crystal's structure and ground state.", "The gap in r²SCAN+rVV10 is typically 20 to 30% too narrow, by our tests.", "With spin–orbit coupling a gap in r²SCAN+rVV10 is usually too narrow, so it needn't be nearer the real one than the gap without."], "values": {"mean_charges_e": {"Ga": 0.87, "Te": -0.44, "S": -0.87}, "mean_basin_volumes_Å3": {"Ga": 16.4, "Te": 38.5, "S": 31.8}}, "structure": {"cell": {"a": 4.109, "b": 11.98, "c": 5.752}, "sites": [["Ga", "4d", 0, 0.1501, 0], ["Te", "4d", 0, 0.3463, 0.2066], ["S", "2a", 0, 0, 0.2287]], "relaxed_in": "r²SCAN+rVV10", "starting_structure": "a calculated one, made by putting other elements into a structure from the Materials Project or the Crystallography Open Database and relaxing it with the learned potential PET-OMat"}, "ground_state": {"method": "r²SCAN+rVV10", "program": "our DFT code", "energy_above_hull_meV_per_atom": 35, "magnetic_order": "none"}, "run_times": {"this_property": ["Our DFT code, r²SCAN+rVV10 single point with Bader charges (5 atoms, 320 k-points): 22 s on 4 vCPUs (AMD EPYC)."]}}